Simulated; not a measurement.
{"formula": "Rb3KBi2O5", "space_group": "Cm", "property": "spin–orbit splittings at the band edges", "method": {"name": "r²SCAN with spin–orbit coupling", "program": "dft", "known_error": "In our tests on 11 semiconductors with no atom heavier than tellurium, r²SCAN's split-off energies were typically 5% under the measured ones (in Carrier and Wei, arXiv:cond-mat/0403409), while its gaps are usually too narrow, and its spin splittings have had only one test against measurement (Sakano et al., arXiv:1205.3005)."}, "notes": ["The bands, and so the gap, were made self-consistent with spin–orbit coupling, with no atom moved.", "Coordinates of k are in the reciprocal axes of the conventional cell.", "The remaining notes are on the crystal's structure and ground state.", "With spin–orbit coupling a gap in r²SCAN is usually too narrow, so it needn't be nearer the real one than the gap without."], "structure": {"cell": {"a": 9.91, "b": 6.732, "c": 7.926, "beta": 99.33}, "sites": [["Rb", "2a", 0, 0, 0], ["Rb", "2a", 0.0212, 0, 0.5229], ["Rb", "2a", 0.3348, 0, 0.3652], ["K", "2a", 0.6654, 0, 0.6385], ["Bi", "2a", 0.3627, 0, 0.8491], ["Bi", "2a", 0.6732, 0, 0.1926], ["O", "2a", 0.5772, 0, 0.934], ["O", "4b", 0.0713, 0.272, 0.2808], ["O", "4b", 0.3663, 0.228, 0.6836]], "relaxed_in": "r²SCAN", "starting_structure": "a calculated one from the Open Quantum Materials Database"}, "values": {"r²SCAN_gap_without_the_coupling_eV": 3.35, "r²SCAN_gap_with_the_coupling_eV": 3.23, "valence_top_at": "near k = (1, 0.06, 0)", "conduction_bottom_at": "near k = (0.34, 0.37, −0.51)", "valence_spin_splitting_meV": 11, "valence_spin_splitting_coefficient_α_eV_Å": 0.1, "conduction_spin_splitting_meV": 140, "conduction_spin_splitting_coefficient_α_eV_Å": 0.58}, "ground_state": {"method": "r²SCAN", "program": "dft", "energy_above_hull_meV_per_atom": 34, "magnetic_order": "none"}, "notes_on_the_results": {"notes": ["Without the coupling, neither edge is a threefold level that lies clear of the other bands, so no split-off energy is given.", "Spins at the valence edge: the band's two branches lie 11 meV apart. The edge lies 0.052 Å⁻¹ from the zone-boundary point k = (1, 0, 0), where time reversal makes them meet, and 3.0 meV higher than the band there. Near that point they part by 2αk, with a linear coefficient α of 0.10 eV Å along [0 1 0], 0.07 along [1 0 1], and next to nothing at right angles to both. The spins mix Rashba's pattern with Dresselhaus's. Their component along any one axis makes up at most 67% of their squared length, with each direction of k weighted by its splitting squared. Rashba's pattern makes up 15% of the spins' squared length, with the same weights.", "Spins at the conduction edge: the band's two branches lie 139 meV apart. The edge lies 0.160 Å⁻¹ from the zone-boundary point k = (0.5, 0.5, −0.5), where time reversal makes them meet, and 55 meV lower than the band there. Near that point they part by 2αk, with a linear coefficient α of 0.58 eV Å roughly along [3 2 0], 0.10 roughly along [0 1 −3], and next to nothing at right angles to both. The spins keep mostly to one axis, roughly along [3 2 −3]. Their component along it makes up 97% of their squared length, with each direction of k weighted by its splitting squared. The points that are equivalent to it, or nearly, have other axes, and over them all the share is 88%. Rashba's pattern makes up 16% of the spins' squared length, with the same weights.", "The remaining notes are on the crystal's structure and ground state.", "Without spin–orbit coupling, a wide gap in r²SCAN of an oxide of Bi is typically within about 10% of the measured edge of absorption."]}, "run_times": {"this_property": ["r²SCAN+SOC single point with band energies (11 atoms, 36 k-points, with a search for the band edges over many further k-points): 60 s on 16 vCPUs (Intel Xeon)."]}}